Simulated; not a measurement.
{"formula": "ZrTiS6", "space_group": "Pm", "property": "dielectric response", "method": {"name": "r²SCAN perturbation theory for the field, and r²SCAN+rVV10 finite displacements for the vibrations, at 0 K", "program": "dft", "known_error": "In our tests against measurements, in r²SCAN, electronic permittivities over 5, in transition metals' compounds, were typically 16% too high (12 crystals), and static ones under 20 in those compounds were 13% off (10, mostly measured at room temperature)."}, "notes": ["In our tests on crystals that have gaps under 1.5 eV and no Pb or Bi, the electronic permittivity was up to 40% off.", "The indices and the reflectance, at normal incidence, hold well below the gap and above the vibrations, and the polarisability is by Clausius and Mossotti's relation. A single permittivity is a mean over directions, and the single index and the reflectance follow from the mean electronic permittivity. The principal indices are listed lowest first, and the birefringence is their spread.", "Tensors have x along a and y in the plane of a and b, and a Born tensor is that of the atom at its site's listed position, with a row for each direction of the field. An element's sites are numbered in the structure's order.", "The listed frequencies are harmonic, at Γ and transverse, with each degenerate set given once. Stability away from Γ wasn't calculated.", "The static permittivity is for a cell that keeps its shape, so it leaves out any part from a piezoelectric strain."], "caution": "Some of these results are doubtful; see the notes after them.", "values": {"static_permittivity": 11.9, "electronic_permittivity": 8.22, "ionic_permittivity": 3.69, "refractive_index": 2.87, "principal_refractive_indices": [2.432, 2.902, 3.216], "birefringence": 0.784, "reflectance_below_the_gap": 0.233, "electronic_polarisability_Å3_per_formula_unit": 26.7, "static_permittivity_tensor": [[10.7, 0, 0.03], [0, 18.7, 0], [0.03, 0, 6.39]], "electronic_permittivity_tensor": [[8.42, 0, 0], [0, 10.3, 0], [0, 0, 5.91]], "born_charges_e": [{"site": "Zr", "mean": 3.41, "tensor": [[2.45, 0, 0.02], [0, 5.55, 0], [0.03, 0, 2.25]]}, {"site": "Ti", "mean": 3.27, "tensor": [[2.61, 0, 0.03], [0, 5.76, 0], [0.03, 0, 1.43]]}, {"site": "S1", "mean": -0.71, "tensor": [[-0.28, 0, -0.19], [0, -1.57, 0], [-0.73, 0, -0.27]]}, {"site": "S2", "mean": -1.81, "tensor": [[-1.88, 0, -0.02], [0, -2.59, 0], [-0.01, 0, -0.96]]}, {"site": "S3", "mean": -0.66, "tensor": [[-0.1, 0, 0.18], [0, -1.61, 0], [0.72, 0, -0.26]]}, {"site": "S4", "mean": -0.85, "tensor": [[-0.41, 0, -0.06], [0, -1.55, 0], [-0.63, 0, -0.58]]}, {"site": "S5", "mean": -0.8, "tensor": [[-0.19, 0, 0.05], [0, -1.6, 0], [0.61, 0, -0.61]]}, {"site": "S6", "mean": -1.86, "tensor": [[-2.21, 0, -0.01], [0, -2.38, 0], [-0.01, 0, -1.0]]}], "infrared_active_frequencies_cm-1": [66, 83, 100, 107, 124, 139, 164, 209, 215, 230, 247, 256, 283, 287, 292, 296, 330, 340, 375, 529, 573], "permittivity_that_each_adds": [0.02, 0.02, 0.0, 0.0, 0.03, 0.01, 0.0, 0.0, 0.36, 0.02, 0.31, 2.42, 0.03, 0.02, 0.05, 0.14, 0.14, 0.0, 0.09, 0.02, 0.01], "other_optical_frequencies_cm-1": [], "highest_polar_longitudinal_frequency_cm-1": 575}, "structure": {"cell": {"a": 5.079, "b": 3.523, "c": 8.921, "beta": 97.37}, "sites": [["Zr", "1a", 0, 0, 0], ["Ti", "1b", 0.4313, 0.5, 0.6927], ["S", "1a", 0.1923, 0, 0.528], ["S", "1a", 0.476, 0, 0.8923], ["S", "1a", 0.5917, 0, 0.5251], ["S", "1b", 0.248, 0.5, 0.1791], ["S", "1b", 0.8409, 0.5, 0.1833], ["S", "1b", 0.9517, 0.5, 0.7878]], "relaxed_in": "r²SCAN+rVV10", "starting_structure": "a calculated one from the Materials Project"}, "ground_state": {"method": "r²SCAN+rVV10", "program": "dft", "energy_above_hull_meV_per_atom": 17, "magnetic_order": "none"}, "notes_on_the_results": {"notes": ["Light that passes straight through the layers has indices of 2.902 and 3.216, which differ by 0.313. The least direct gap is only 0.88 eV in r²SCAN+rVV10, whose gaps are usually too narrow, so the electronic permittivity and the figures that grow with it may be too large. In our tests r²SCAN's ε∞ was 7% above measurement in GaAs, but 29% in Cu₂O, whose band edge has d states.", "For a field straight across the layers the static permittivity is 6.39. Of the 3.69 that the ions add to the mean permittivity, 2.42 comes from the vibration at 256 cm⁻¹ (kinetic energy 56% Ti and 38% S), 0.36 from that at 215 cm⁻¹ (97% S) and 0.31 from that at 247 cm⁻¹ (52% S and 42% Zr). The polar vibrations' mean frequency, weighted by what each adds and taken over inverse squares, is 256 cm⁻¹. That leaves out those under 215 cm⁻¹, which together add only 0.09.", "The lowest optical vibration's kinetic energy is 100% S, and the highest one's 98% S.", "The remaining notes are on the crystal's structure and ground state.", "At its size, the gap in r²SCAN+rVV10 is typically 20 to 40% too narrow, by our tests, and can be under half the real one."]}, "run_times": {"this_property": ["r²SCAN+rVV10 finite-difference Γ-point phonons with their ground state (8 atoms, 150 k-points): 59 s on 16 vCPUs (AMD EPYC).", "r²SCAN DFPT permittivity and Born charges with their ground state (8 atoms, 150 k-points, 702-point k-mesh for the density and further k-points of its own for the field's response): 2.5 min on 4 vCPUs (AMD EPYC 9R45).", "Together these used 26 vCPU-minutes."]}}